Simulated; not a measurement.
{"formula": "Cs2La2TeS3", "space_group": "P3m1", "property": "band gap", "method": {"name": "HSE06, without phonons or spin–orbit coupling, but for the values that name the coupling", "program": "dft", "known_error": "In our tests on 150 semiconductors to which it gave 1 to 4 eV, HSE06 missed the measured gap by 0.3 eV on average, and was up to about 1 eV too narrow in ionic ones."}, "notes": ["The change that spin–orbit coupling makes to the gap is from HSE06 made self-consistent with it.", "In our tests on 16 gaps under 4 eV, HSE06 with the coupling was 0.2 eV narrower than measured on average, and it can be 1 eV narrower in an ionic crystal."], "values": {"band_gap_eV": 2.13, "gap_type": "indirect", "valence_top_at": "Γ", "conduction_bottom_at": "M", "least_direct_gap_eV": 2.65, "least_direct_gap_at": "M", "band_gap_with_spin_orbit_eV": 1.89, "least_direct_gap_with_spin_orbit_eV": 2.57}, "structure": {"cell": {"a": 4.394, "c": 16.518}, "sites": [["Cs", "1a", 0, 0, 0], ["Cs", "1b", "1/3", "2/3", 0.4783], ["La", "1c", "2/3", "1/3", 0.2386], ["La", "1c", "2/3", "1/3", 0.7612], ["Te", "1a", 0, 0, 0.6435], ["S", "1a", 0, 0, 0.3277], ["S", "1b", "1/3", "2/3", 0.1484], ["S", "1b", "1/3", "2/3", 0.8489]], "relaxed_in": "r²SCAN+rVV10", "starting_structure": "a calculated one from the Open Quantum Materials Database"}, "ground_state": {"method": "r²SCAN+rVV10", "program": "dft", "energy_above_hull_meV_per_atom": 20, "band_gap_eV": 1.76, "band_gap_with_spin_orbit_eV": 1.54, "magnetic_order": "none"}, "run_times": {"this_property": ["HSE06 single point with band energies (8 atoms, 36 k-points, bands at 2 k-points): 36 s on 16 vCPUs (Intel Xeon).", "HSE06 single point (8 atoms, 16 k-points): 8 s on 16 vCPUs (Intel Xeon).", "HSE06+SOC single point (8 atoms, 16 k-points): 51 s on 16 vCPUs (Intel Xeon).", "Together these used 25 vCPU-minutes."]}}